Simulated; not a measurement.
{"formula": "CaInBr3", "space_group": "Cmcm", "property": "Bader charges", "method": {"name": "r²SCAN+rVV10, with Bader's analysis of the density", "program": "our DFT code", "known_error": "In our tests on over 100 crystals, our DFT code's and VASP's mean charges of an element differed by 0.01 e in the median, and by about 0.3 e at most, in perchlorates, where our DFT code's match a calculation with all the electrons."}, "notes": ["A Bader charge is not an oxidation state: in a salt it's usually smaller, and in an alloy it also counts how the atoms share the space.", "Our own script averages the atoms' charges, and gives any maximum of the density on a bond between two like atoms of a non-metal or metalloid to those atoms.", "The remaining notes are on the crystal's structure and ground state.", "The gap of a halide in r²SCAN+rVV10 is typically 25 to 35% too narrow, by our tests."], "values": {"mean_charges_e": {"Ca": 1.56, "In": 0.75, "Br": -0.77}, "mean_basin_volumes_Å3": {"Ca": 13.6, "In": 30.0, "Br": 38.3}}, "structure": {"cell": {"a": 4.223, "b": 13.864, "c": 10.828}, "sites": [["Ca", "4a", 0, 0, 0], ["In", "4c", 0, 0.2601, 0.25], ["Br", "4c", 0, 0.9328, 0.25], ["Br", "8f", 0, 0.3626, 0.5469]], "relaxed_in": "r²SCAN+rVV10", "starting_structure": "a calculated one from the Materials Project"}, "ground_state": {"method": "r²SCAN+rVV10", "program": "our DFT code", "energy_above_hull_meV_per_atom": 0, "magnetic_order": "none"}, "notes_on_the_results": {"notes": ["The remaining notes are on the crystal's structure and ground state.", "An estimate puts this formula's other structure higher. It rests on a stored DFT result in our DFT code's r²SCAN, shifted by a fit to the scale of our DFT code's r²SCAN+rVV10. Only the shift depends on a structure that a learned potential relaxed."]}, "run_times": {"this_property": ["Our DFT code, r²SCAN+rVV10 single point with Bader charges (10 atoms, 144 k-points): 19 s on 4 vCPUs (AMD EPYC)."]}}